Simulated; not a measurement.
{"formula": "LiZrO(PO4)", "space_group": "C2/c", "property": "refractive index and optical absorption", "method": {"name": "r²SCAN by independent particles, moved to HSE06's gap, without excitons, local fields, phonons or spin–orbit coupling", "program": "dft", "known_error": "In our tests on 54 crystals with direct gaps over 1.2 eV, it missed the refractive index measured below the gap by 3% on average, while Abbe numbers were about a quarter too high, and absorption near the edge was often only half the measured."}, "notes": ["The onsets share the error of HSE06's gap. In our tests on 19 crystals other than halides to which it gave over 6 eV, HSE06 missed the measured gap, mostly an edge of absorption, by 0.65 eV on average, and was usually too narrow.", "The remaining notes are on the crystal's structure and ground state.", "The gap in r²SCAN is typically 20 to 30% too narrow, by our tests."], "structure": {"cell": {"a": 7.604, "b": 8.024, "c": 7.54, "beta": 118.77}, "sites": [["Li", "4e", 0, 0.3195, 0.25], ["Zr", "4a", 0, 0, 0], ["P", "4e", 0, 0.6384, 0.25], ["O", "4e", 0, 0.0888, 0.25], ["O", "8f", 0.017, 0.2522, 0.5919], ["O", "8f", 0.1802, 0.4812, 0.8517]], "relaxed_in": "r²SCAN", "starting_structure": "a calculated one from the Alexandria database"}, "values": {"refractive_index_at_long_wavelengths": 1.72, "electronic_permittivity": 2.98, "refractive_index_at_589_nm": 1.75, "refractive_index_at_589_nm_by_polarisation": {"perpendicular to the bc plane": 1.68, "along b": 1.72, "along c": 1.83}, "birefringence_at_long_wavelengths": 0.135, "birefringence_at_589_nm": 0.147, "abbe_number": 48, "onset_of_direct_absorption_at_1_per_μm_eV": 6.46, "onset_above_band_gap_eV": 0.27, "onset_of_direct_absorption_at_10_per_μm_eV": 6.7, "direct_absorption_at_589_nm_per_μm": 0, "efficiency_of_an_ideal_solar_cell_0.5_μm_thick_by_direct_absorption_percent": 0.0}, "ground_state": {"method": "r²SCAN", "program": "dft", "energy_above_hull_meV_per_atom": 41, "magnetic_order": "none"}, "notes_on_the_results": {"notes": ["Every transition is moved up by 1.23 eV, which makes the least direct gap 6.21 eV, as in HSE06. That is also its band gap, to within 0.02 eV.", "The transition across r²SCAN's least direct gap, at Γ, is forbidden or nearly so: its Kane energy 2|p|²/m is under 0.01 eV. The first transition at that point whose mean Kane energy is 1 eV or more lies 0.59 eV higher.", "Some polarisation reaches 1 per μm at 6.33 eV, and at 6.50 eV all of them do, a spread of 0.17 eV. The first polarisation lies at 58° from c and the last at 10° from c, 69° apart.", "Up to 13 eV, the mean ε₂, smoothed by 0.1 eV, has peaks of 5.1 at 7.6 eV and 3.3 at 11.0 eV."]}, "run_times": {"this_property": ["HSE06 single point with band energies (16 atoms, 30 k-points, bands at 6 k-points): 27 s on 16 vCPUs (Intel Xeon).", "r²SCAN single point with independent-particle optics (16 atoms, 100 k-points, 106 bands, k·p interpolation between the k-points): 1.8 min on 4 vCPUs (Intel Xeon).", "r²SCAN single point with independent-particle optics (16 atoms, 100 k-points, 1 k-point for the optics, 40 empty bands): 34 s on 4 vCPUs (Intel Xeon).", "Together these used 17 vCPU-minutes."]}}